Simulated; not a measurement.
{"formula": "CuH8C10O4F6", "space_group": "P-1", "property": "orbital make-up of the electronic states", "method": {"name": "r²SCAN+rVV10, with Löwdin's projections of the states", "program": "our DFT code", "known_error": "In our tests on 61 crystals, our DFT code and VASP agreed within 0.05 eV on a centre and 1 point on a share nine times in ten, but another choice of orbitals often changes a share by 10 to 60% of itself, and typically moves a centre by 0.1 eV, or by 0.3 for an early metal's d and 0.7 for a metal's p."}, "notes": ["Our DFT code projects the states on free atoms' orbitals, made orthogonal by Löwdin's method, and our own script averages over energy, so counts and shares are approximate.", "A shell's centre is the mean energy of the middle 80% of its filled states, over all its element's atoms, and its marks are the means around their 10% and 90% points. Its count includes its share of the bonds, so a formally empty shell has one too.", "What a shell has below the lowest energy that is counted, as in the 2s bands of N, O and F, is left out, so its count can be short.", "Energies are from the valence-band top, and states are counted down to −12 eV. A shell may have gaps between its marks, so its centre is a mean and needn't be a level. Weight in a distant band can pull a mark far out, and the centre too.", "The shares of the highest filled and the lowest empty state are means over any states that are degenerate with them. Those within 0.3 eV can differ, since a flatter band nearby can outweigh that state.", "The rest of the states lies in shells that aren't named, such as most elements' outer s, or in no orbital, as between the atoms. Most metals' empty p shells aren't projected on, so their neighbours' counts and shares take in part of that weight.", "The remaining notes are on the crystal's structure and ground state.", "r²SCAN binds monovalent Cu in oxides too weakly against divalent Cu and the metal, by about 0.1 eV for each Cu atom in our test against measurement. So it makes Cu₂O unstable against CuO and Cu, though the real one is stable.", "Without a U, the gap in r²SCAN+rVV10 of a compound with moments on an open d shell can be several times too narrow.", "r²SCAN+rVV10 can choose the wrong magnetic order, or give one to a crystal that really has none."], "caution": "The crystal's structure or ground state is in some doubt; see the notes after the results.", "values": {"filled_shells": {"Cu 3d": {"electrons_per_atom": 9.2, "centre_eV": -2.35, "lower_mark_eV": -4.8, "upper_mark_eV": -1.1}, "H 1s": {"electrons_per_atom": 0.6, "centre_eV": -5.26, "lower_mark_eV": -8.7, "upper_mark_eV": -3.4}, "C 2p": {"electrons_per_atom": 2.3, "centre_eV": -5.63, "lower_mark_eV": -9.8, "upper_mark_eV": -1.6}, "O 2p": {"electrons_per_atom": 4.7, "centre_eV": -4.5, "lower_mark_eV": -8.3, "upper_mark_eV": -1.1}, "F 2p": {"electrons_per_atom": 5.1, "centre_eV": -6.37, "lower_mark_eV": -10.0, "upper_mark_eV": -4.6}}, "shares_within_0.3_eV_of_the_valence_band_top_percent": {"O 2p": 53, "Cu 3d": 29, "C 2p": 11, "F 2p": 2, "H 1s": 1, "the rest": 5}, "shares_within_0.3_eV_of_the_conduction_band_bottom_percent": {"Cu 3d": 58, "O 2p": 31, "C 2p": 5, "F 2p": 1, "the rest": 6}, "shares_of_the_highest_filled_state_percent": {"O 2p": 53, "Cu 3d": 29, "C 2p": 11, "F 2p": 2, "H 1s": 1, "the rest": 5}, "shares_of_the_lowest_empty_state_percent": {"Cu 3d": 58, "O 2p": 30, "C 2p": 5, "F 2p": 1, "the rest": 6}, "other_spins_edge_below_the_valence_band_top_eV": 0.33, "other_spins_edge_above_the_conduction_band_bottom_eV": 0.87, "top_and_bottom_have_opposite_spins": true}, "structure": {"cell": {"a": 4.582, "b": 7.909, "c": 8.485, "alpha": 92.3, "beta": 100.39, "gamma": 106.97}, "sites": [["Cu", "1a", 0, 0, 0], ["H", "2i", 0.2339, 0.067, 0.6567], ["H", "2i", 0.2518, 0.5161, 0.1056], ["H", "2i", 0.3552, 0.3651, 0.8969], ["H", "2i", 0.5272, 0.6057, 0.2886], ["C", "2i", 0.2555, 0.7323, 0.6265], ["C", "2i", 0.3774, 0.7982, 0.1536], ["C", "2i", 0.4238, 0.0507, 0.7441], ["C", "2i", 0.4508, 0.627, 0.164], ["C", "2i", 0.473, 0.8866, 0.747], ["O", "2i", 0.1411, 0.7998, 0.0505], ["O", "2i", 0.3191, 0.1597, 0.161], ["F", "2i", 0.0578, 0.783, 0.5151], ["F", "2i", 0.0854, 0.6062, 0.702], ["F", "2i", 0.4225, 0.6571, 0.5479]], "relaxed_in": "r²SCAN+rVV10", "starting_structure": "a measured one from the Crystallography Open Database"}, "ground_state": {"method": "r²SCAN+rVV10", "program": "our DFT code", "energy_above_hull_meV_per_atom": 260, "magnetic_order": "ferromagnetic", "kind_of_order_is_decided_in_this_method": false}, "notes_on_the_results": {"notes": ["The remaining notes are on the crystal's structure and ground state.", "Its volume ends 8% smaller than in the measured structure from which it began. The calculation leaves out thermal and zero-point expansion.", "The magnetic order is undecided, since the lowest states are too close to rank with confidence."]}, "run_times": {"this_property": ["Our DFT code, r²SCAN+rVV10 single point with density of states (29 atoms, 72 k-points, 728-point k-mesh for the density of states, spin-polarised): 2.5 min on 16 vCPUs (Intel Xeon)."]}}